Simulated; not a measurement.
{"formula": "Cu2CdO4", "space_group": "I4_1/a", "property": "Bader charges", "method": {"name": "r²SCAN, with Bader's analysis of the density", "program": "our DFT code", "known_error": "In our tests on over 100 crystals, our DFT code's and VASP's mean charges of an element differed by 0.01 e in the median, and by about 0.3 e at most, in perchlorates, where our DFT code's match a calculation with all the electrons."}, "notes": ["A Bader charge is not an oxidation state: in a salt it's usually smaller, and in an alloy it also counts how the atoms share the space.", "Our own script averages the atoms' charges, and gives any maximum of the density on a bond between two like atoms of a non-metal or metalloid to those atoms.", "The remaining notes are on the crystal's structure and ground state.", "The gap of an oxide of Zn, Cd, In or tetravalent Sn in r²SCAN is often half the real one."], "values": {"mean_charges_e": {"Cu": 1.26, "Cd": 1.4, "O": -0.98}, "mean_basin_volumes_Å3": {"Cu": 8.8, "Cd": 13.4, "O": 10.9}}, "structure": {"origin_choice": 2, "cell": {"a": 5.648, "c": 9.358}, "sites": [["Cu", "8c", 0, 0, 0], ["Cd", "4b", 0, 0.25, 0.625], ["O", "16f", 0.1424, 0.0284, 0.8252]], "relaxed_in": "r²SCAN", "starting_structure": "a calculated one from the Materials Project"}, "ground_state": {"method": "r²SCAN", "program": "our DFT code", "energy_above_hull_meV_per_atom": 0, "magnetic_order": "none"}, "run_times": {"this_property": ["Our DFT code, r²SCAN single point with Bader charges (14 atoms, 245 k-points): 11 s on 4 vCPUs (AMD EPYC)."]}}